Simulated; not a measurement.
{"formula": "La2NiRuO6", "space_group": "P2_1/c", "property": "orbital make-up of the electronic states", "method": {"name": "r²SCAN+U (U = 2.4 eV on Ni), with Löwdin's projections of the states", "program": "our DFT code", "known_error": "In our tests on eleven compounds of Cr to Ni, VASP's U, which acts on other orbitals than our DFT code's, gave the d states 1 to 9 points more of the valence edge, in one made the lowest empty state another band's, and moved the d states' centre up by up to 0.4 eV and the anion's p down by up to 0.6 in the five where those were compared, while another choice of orbitals often changes a share by 10 to 60% of itself."}, "notes": ["Our DFT code projects the states on free atoms' orbitals, made orthogonal by Löwdin's method, and our own script averages over energy, so counts and shares are approximate.", "A shell's centre is the mean energy of the middle 80% of its filled states, over all its element's atoms, and its marks are the means around their 10% and 90% points. Its count includes its share of the bonds, so a formally empty shell has one too.", "What a shell has below the lowest energy that is counted, as in the 2s bands of N, O and F, is left out, so its count can be short.", "Energies are from the valence-band top, and states are counted down to −12 eV. A shell may have gaps between its marks, so its centre is a mean and needn't be a level. Weight in a distant band can pull a mark far out, and the centre too.", "The U lowers the filled states of the shell that it acts on and raises the empty ones, so these figures depend on its size.", "The shares of the highest filled and the lowest empty state are means over any states that are degenerate with them. Those within 0.3 eV can differ, since a flatter band nearby can outweigh that state.", "The rest of the states lies in shells that aren't named, such as most elements' outer s, or in no orbital, as between the atoms. Most metals' empty p shells aren't projected on, so their neighbours' counts and shares take in part of that weight.", "The d shell of La is wide enough to take in part of the neighbours' states, so its weight in the filled states can be too high.", "The f shell of La is empty in the free atom, so its count is mixed in from other states, and its weight in the filled states depends much on the projection.", "The remaining notes are on the crystal's structure and ground state.", "r²SCAN+U can choose the wrong magnetic order, or give one to a crystal that really has none."], "caution": "The crystal's structure or ground state is in some doubt; see the notes after the results.", "structure": {"cell": {"a": 5.593, "b": 5.587, "c": 9.651, "beta": 125.22}, "sites": [["La", "4e", 0.2595, 0.0514, 0.7512], ["Ni", "2a", 0, 0, 0], ["Ru", "2d", 0.5, 0, 0.5], ["O", "4e", 0.1689, 0.0083, 0.2534], ["O", "4e", 0.2497, 0.6992, 0.0411], ["O", "4e", 0.3441, 0.2113, 0.0482]], "relaxed_in": "r²SCAN+U (U = 2.4 eV on Ni)", "starting_structure": "a measured one from the Crystallography Open Database"}, "values": {"filled_shells": {"La 5d": {"electrons_per_atom": 1.1, "centre_eV": -4.54, "lower_mark_eV": -6.5, "upper_mark_eV": -2.3}, "La 4f": {"electrons_per_atom": 0.2, "centre_eV": -3.43, "lower_mark_eV": -5.7, "upper_mark_eV": -1.4}, "Ni 3d": {"electrons_per_atom": 8.2, "centre_eV": -4.25, "lower_mark_eV": -6.7, "upper_mark_eV": -2.3}, "Ru 4d": {"electrons_per_atom": 5.9, "centre_eV": -4.0, "lower_mark_eV": -6.7, "upper_mark_eV": -0.5}, "O 2p": {"electrons_per_atom": 4.9, "centre_eV": -4.07, "lower_mark_eV": -6.5, "upper_mark_eV": -2.1}}, "shares_within_0.3_eV_of_the_valence_band_top_percent": {"Ru 4d": 59, "O 2p": 32, "La 5d": 4, "La 4f": 2, "Ni 3d": 1, "the rest": 2}, "shares_within_0.3_eV_of_the_conduction_band_bottom_percent": {"Ru 4d": 68, "O 2p": 24, "La 5d": 3, "La 4f": 1, "Ni 3d": 1, "the rest": 2}, "shares_of_the_highest_filled_state_percent": {"Ru 4d": 56, "O 2p": 38, "La 4f": 3, "Ni 3d": 2, "the rest": 2}, "shares_of_the_lowest_empty_state_percent": {"Ru 4d": 71, "O 2p": 20, "La 5d": 3, "La 4f": 2, "the rest": 3}}, "ground_state": {"method": "r²SCAN+U", "program": "our DFT code", "energy_above_hull_meV_per_atom": 0, "magnetic_order": "ferrimagnetic"}, "notes_on_the_results": {"notes": ["The remaining notes are on the crystal's structure and ground state.", "Against the structure on which the magnetic orders were first compared, the lowest one's relaxation shifts atoms by up to 0.06 Å.", "The electrons with a U may settle in several states, and this is the lowest that a search found in this cell.", "The crystal has moments on Ru, which has no U, and in our tests on such compounds so narrow a gap in r²SCAN+U was typically a seventh of HSE06's.", "The ground state leaves out spin–orbit coupling, which is strong on Ru, and can change or remove the moments, and with them the order and any gap."]}, "run_times": {"this_property": ["Our DFT code, r²SCAN+U single point with density of states (20 atoms, 144 k-points, 700-point k-mesh for the density of states, spin-polarised): 2.1 min on 16 vCPUs (Intel Xeon)."]}}